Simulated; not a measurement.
{"series": "The resistivity of Al paired with a vacancy or a displaced atom in conductors for wiring", "what_changes": "the conductor, and the pair", "about": "These values are gathered from the members' own records, and the series may have further members that aren't given here. A pair of members is compared in the methods that have both. The methods disagree on it if two put it in opposite orders, each by more than any stated margin, and it's otherwise too close to tell if one is within that margin. Signs are counted likewise. A percentage is null where the mean size is within the margin. Agreement between methods doesn't show that they're right.", "quantities": [{"quantity": "the added resistivity in the dilute limit, in µΩ·cm per at.%, as a mean over directions", "methods_and_checks": ["The cold residual resistivity of a lone relaxed defect, by plane-wave PAW DFT, with no spin–orbit coupling. This method passed its lab check on elemental metals. The main method differed from the measured residual resistivities of 67 solutes and vacancies, in 12 elemental metals, by 30% on average, where our limit for passing is 35%. The 6 vacancies were off by a factor of 1.6 on average (5 too high), and the 12 solutes in cobalt by a factor of 1.6 on average (11 too low). The worst was a magnetic solute, too low by a factor of 4.9 in r²SCAN, but within a quarter in three other functionals. The main method differed from 6 less certain values, among them Ru's only two, by a factor of 2.3 on average. We found no measurement for Rh, Ir or a compound."], "members": [{"member": "CoSi2: Al on one of Si's sites, near Si on the Co site", "r²SCAN": 7.04, "PBEsol": 7.04, "RPBE": 7.25, "LAK": 7.2}, {"member": "NiSi2: Al on one of Si's sites, near Si on the Ni site", "note": "By our own energies silicon separates from this compound before it reaches its exact composition. Even beside silicon, Ni would occupy more than 2% of the Si sites at 400 °C in r²SCAN and RPBE, though not in PBEsol, so the real crystal may never be dilute in its defects. In r²SCAN the pair is hardly bound, if at all, as its energy is +0.11 eV against two separate defects, Al on the Si site and Si on the Ni site.", "r²SCAN": 17.4, "PBEsol": 16.0, "RPBE": 15.3, "LAK": 18.3}], "agreement": {"margin": 0.1, "all methods": {"on_each_member's_sign": {"agree": 2, "disagree": 0}, "on_each_pair's_order": {"agree": 1, "disagree": 0}}, "PBEsol against r²SCAN": {"on_each_member's_sign": {"agree": 2, "disagree": 0}, "on_each_pair's_order": {"agree": 1, "disagree": 0}, "mean_difference": -0.7, "mean_absolute_difference_as_percent_of_the_mean_size": 5.7, "mean_absolute_difference_in_changes_between_members_as_percent_of_their_mean_size": 13.5}, "RPBE against r²SCAN": {"on_each_member's_sign": {"agree": 2, "disagree": 0}, "on_each_pair's_order": {"agree": 1, "disagree": 0}, "mean_difference": -0.945, "mean_absolute_difference_as_percent_of_the_mean_size": 9.5, "mean_absolute_difference_in_changes_between_members_as_percent_of_their_mean_size": 22.3}, "LAK against r²SCAN": {"on_each_member's_sign": {"agree": 2, "disagree": 0}, "on_each_pair's_order": {"agree": 1, "disagree": 0}, "mean_difference": 0.53, "mean_absolute_difference_as_percent_of_the_mean_size": 4.3, "mean_absolute_difference_in_changes_between_members_as_percent_of_their_mean_size": 7.1}}}]}